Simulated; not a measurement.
{"formula": "C14H10N2NiO4S4", "space_group": "P-1", "property": "band gap", "method": {"name": "HSE06, without phonons or spin–orbit coupling, but for the values that name the coupling", "program": "dft", "known_error": ""}, "notes": ["If this gap lies between the filled and the empty d levels of Ni, HSE06 may overstate it, since in pyrite it sets such levels over 1 eV farther apart than GW does (Zhang and Jiang, 2021, Front. Chem. 9, 747972).", "Coordinates of k are in the reciprocal axes of the conventional cell."], "structure": {"cell": {"a": 6.966, "b": 7.985, "c": 8.104, "alpha": 78.5, "beta": 69.49, "gamma": 65.38}, "sites": [["N", "2i", 0.3031, 0.6854, 0.6272], ["H", "2i", 0.0114, 0.8492, 0.5693], ["H", "2i", 0.2161, 0.275, 0.1729], ["H", "2i", 0.3875, 0.3723, 0.9578], ["H", "2i", 0.3886, 0.7526, 0.523], ["H", "2i", 0.4125, 0.482, 0.3063], ["Ni", "1a", 0, 0, 0], ["C", "2i", 0.0396, 0.3283, 0.1942], ["C", "2i", 0.0643, 0.5375, 0.9198], ["C", "2i", 0.084, 0.744, 0.6603], ["C", "2i", 0.213, 0.2067, 0.6593], ["C", "2i", 0.2949, 0.4777, 0.8776], ["C", "2i", 0.4106, 0.555, 0.7313], ["C", "2i", 0.4087, 0.0713, 0.7245], ["O", "2i", 0.248, 0.3114, 0.5304], ["O", "2i", 0.4045, 0.9303, 0.3578], ["S", "2i", 0.0445, 0.8016, 0.2233], ["S", "2i", 0.3507, 0.9336, 0.9114]], "relaxed_in": "r²SCAN+rVV10", "starting_structure": "a measured one from the Crystallography Open Database"}, "values": {"band_gap_eV": 1.85, "gap_type": "direct", "valence_top_at": "zone-boundary point k = (0.5, 0, 0.5)", "conduction_bottom_at": "zone-boundary point k = (0.5, 0, 0.5)", "least_direct_gap_eV": 1.85, "band_gap_with_spin_orbit_eV": 1.83}, "ground_state": {"method": "r²SCAN+rVV10", "program": "dft", "energy_above_hull_meV_per_atom": 225, "band_gap_eV": 0.65, "magnetic_order": "none"}, "notes_on_the_results": {"notes": ["The gap with spin–orbit coupling is HSE06's, less the 0.02 eV that the coupling takes from the gap in r²SCAN on this structure."]}, "run_times": {"this_property": ["HSE06 single point with band energies (35 atoms, 48 k-points, bands at 4 k-points): 33 s on 32 vCPUs (AMD EPYC).", "r²SCAN single point, 2 runs (35 atoms): 7 s (36 k-points) and 14 s (120 k-points) on 16 vCPUs (AMD EPYC).", "r²SCAN single point with band energies, 2 runs (35 atoms, 75 k-points): 11 s (bands at 37 k-points) and 24 s (bands at 204 k-points) on 16 vCPUs (AMD EPYC).", "r²SCAN+SOC single point with band energies (35 atoms, 48 k-points, with a search for the band edges over many further k-points): 19 s on 16 vCPUs (AMD EPYC).", "Together these used 38 vCPU-minutes.", "Of these, the runs added for a study of the band edges with spin–orbit coupling (methods run: r²SCAN, r²SCAN+SOC) used 20 vCPU-minutes.", "A calculation may also rest on runs that weren't added for it."]}}